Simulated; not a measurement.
{"formula": "InMoO4", "space_group": "P-3m1", "property": "refractive index and optical absorption", "method": {"name": "r²SCAN+U by independent particles, moved to HSE06's gap, without excitons, local fields, phonons or spin–orbit coupling", "program": "dft", "known_error": "In our tests on 54 crystals with direct gaps over 1.2 eV, it missed the refractive index measured below the gap by 3% on average, while Abbe numbers were about a quarter too high, and absorption near the edge was often only half the measured."}, "notes": ["The onsets share the error of HSE06's gap. In our tests on 35 oxides of early transition metals to which it gave over 4 eV, HSE06's gap was always wider than the measured one, mostly an edge of absorption, by 1.0 eV on average.", "The remaining notes are on the crystal's structure and ground state.", "In our tests on oxides, the gap in r²SCAN with a U missed measured ones by 0.5 eV on average, and was about as often too wide as too narrow."], "caution": "The crystal's structure or ground state is in some doubt; see the notes after the results.", "values": {"refractive_index_at_long_wavelengths": 1.97, "electronic_permittivity": 3.87, "refractive_index_at_589_nm": 2.03, "refractive_index_at_589_nm_by_polarisation": {"across c": 2.03, "along c": 2.04}, "birefringence_at_long_wavelengths": 0.024, "birefringence_at_589_nm": 0.017, "abbe_number": 21, "onset_of_direct_absorption_at_1_per_μm_eV": 4.19, "onset_above_band_gap_eV": 0.11, "onset_of_direct_absorption_at_10_per_μm_eV": 4.26, "direct_absorption_at_589_nm_per_μm": 0, "efficiency_of_an_ideal_solar_cell_0.5_μm_thick_by_direct_absorption_percent": 0.0}, "structure": {"cell": {"a": 5.861, "c": 7.31}, "sites": [["In", "1a", 0, 0, 0], ["In", "1b", 0, 0, 0.5], ["Mo", "2d", "1/3", "2/3", 0.2462], ["O", "2d", "1/3", "2/3", 1.0111], ["O", "6i", 0.1665, 0.8335, 0.3221]], "relaxed_in": "r²SCAN+U (U = 2.7 eV on Mo)", "starting_structure": "a calculated one from the Open Quantum Materials Database"}, "ground_state": {"method": "r²SCAN+U", "program": "dft", "energy_above_hull_meV_per_atom": 157, "magnetic_order": "none"}, "notes_on_the_results": {"notes": ["Every transition is moved up by 0.65 eV, which makes the least direct gap 4.19 eV, as in HSE06. The band gap in HSE06 is 4.09 eV, and without phonons nothing is absorbed between the two.", "The transition across r²SCAN+U's least direct gap, at L, is weak: its Kane energy 2|p|²/m is 0.14 eV, as a mean over polarisations (0.21 across c and 0.02 along c). The first transition at that point whose mean Kane energy is 1 eV or more lies 1.49 eV higher. But absorption is strong just above that gap, so the transition across the least direct gap doesn't describe the edge.", "The polarisations' onsets lie close together: their spread, from where one reaches 1 per μm to where all do, is 0.04 eV.", "Up to 11 eV, the mean ε₂, smoothed, has 5 peaks, of which the lowest in energy and the most prominent are 3.1 at 4.5 eV, 7.3 at 5.8 eV, 6.4 at 8.3 eV and 3.8 at 10.2 eV.", "The remaining notes are on the crystal's structure and ground state.", "Another structure of this formula, one from Alexandria in space group Cmmm, lies 149 meV per atom below the crystal."]}, "run_times": {"this_property": ["HSE06 single point with band energies (12 atoms, 36 k-points, bands at 4 k-points): 13 s on 16 vCPUs (AMD EPYC).", "r²SCAN+U single point with independent-particle optics, 2 runs (12 atoms, 240 k-points): 38 s (1 k-point for the optics, 34 empty bands) and 5.5 min (54 empty bands) on 4 vCPUs (AMD EPYC).", "Together these used 28 vCPU-minutes."]}}